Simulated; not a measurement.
{"formula": "Ca2MgRuO6", "space_group": "P2_1/c", "property": "lattice thermal conductivity", "of": {"temperature_K": 600}, "method": {"name": "the phonons' Boltzmann equation with three-phonon, four-phonon and isotope scattering but none by electrons or spins, and wave-like tunnelling between branches, on forces from r²SCAN", "program": "The DFT code, phono3py 4.13 and FourPhonon 1.3, with our own scripts for the force constants", "known_error": "In our test on six metals, against the lattice's part in published calculations that have the electrons' scattering, three came within 15% and three were about 2 to 4 times too high, and four carbides and nitrides that we checked for their high values were 4 to 9 times too high."}, "notes": ["The crystal is taken as perfectly ordered, and any mixing of its elements on one kind of site, as in a solid solution, would usually lower the conductivity, and greatly if their masses differ widely.", "The conductivity is a mean over directions, for the perfect lattice as it is at 0 K, whether or not that survives to this temperature.", "The force constants were fitted to the forces in 70 randomly displaced supercells, without the long-range forces of Born charges, which need a gap.", "The forces are those of the ferromagnetic state that was calculated, at 0 K. Heat that the spins carry is left out, and so is their scattering of phonons. That scattering would lower the lattice's part, above all where the spins are disordered.", "In r²SCAN the crystal has no gap, or one of under 0.1 eV. Heat that electrons carry, which is most of a good metal's, is left out, and so is their scattering of phonons. In our test, InAs, InSb and black phosphorus, whose calculated gaps are under 0.1 eV, came within 13% of their measured conductivities. Cu, TiC and θ-TaN came within 15% of the lattice's part in published calculations that have that scattering, but W was 4 times as high. Al was about 2 to 3.5 times as high as published even without it. TiN, HfN, TaC and NbC, which were checked for their high values, were 4 to 9 times as high as published lattice parts.", "The strongest bonds set the cubic forces' share, which says little of a loosely held atom.", "The carriers' medians are weighted by the heat that each mode carries, and that of the free path needn't be the product of the other two. These medians follow whichever modes still carry the heat, so more scattering can raise them.", "Branches are counted from the lowest at each wavevector.", "The phonons' mesh has 315 wavevectors, and a listed mode's share of the heat is that of all its equivalent wavevectors together. The modes nearest Γ also stand for the longer waves that the mesh misses, so their shares, and those of the lowest frequencies, depend on the mesh.", "Tunnelling between branches is in the conductivity, and is left out of the shares of the heat and of the medians.", "An element's sites are numbered in the order in which the structure lists them.", "The heat capacity and the diffusivity too are the vibrations' alone.", "The supercells' electrons are smeared by 0.2 eV, which weakens any anomaly that comes from the Fermi surface.", "Wavevectors q are in the reciprocal axes of the conventional cell.", "The remaining notes are on the crystal's structure and ground state.", "Without a U, r²SCAN can turn an insulating oxide or halide with moments into a metal.", "r²SCAN can give a metal moments that are too large, or that the real one lacks, and can choose the wrong order."], "caution": "Some of these results are doubtful; see the notes after them.", "structure": {"cell": {"a": 5.368, "b": 5.527, "c": 9.341, "beta": 125.1}, "sites": [["Ca", "4e", 0.2609, 0.0545, 0.7483], ["Mg", "2a", 0, 0, 0], ["Ru", "2d", 0.5, 0, 0.5], ["O", "4e", 0.1716, 0.0244, 0.2586], ["O", "4e", 0.2563, 0.6962, 0.0446], ["O", "4e", 0.3559, 0.2148, 0.0472]], "relaxed_in": "r²SCAN", "starting_structure": "a calculated one from the Alexandria database"}, "values": {"conductivity_W_per_m_K": 2.8, "conductivity_by_axis_W_per_m_K": {"a": 2.7, "b": 2.6, "c": 3.1}, "isotopically_pure_conductivity_W_per_m_K": 2.8, "conductivity_in_100_nm_grains_W_per_m_K": 2.4, "conductivity_by_axis_within_one_100_nm_grain_W_per_m_K": {"a": 2.3, "b": 2.3, "c": 2.6}, "frequency_below_which_heat_is_carried_in_100_nm_grains_cm-1": {"50%": 86, "90%": 308}, "percent_of_heat_by_the_lowest_three_branches_in_100_nm_grains": 68, "lattice_thermal_diffusivity_mm2_per_s": 0.82, "isochoric_heat_capacity_MJ_per_m3_K": 3.41, "heat_carriers": {"median_free_path_nm": 13, "median_speed_km_per_s": 3.7, "median_lifetime_ps": 3.3, "percent_of_heat_capacity_that_carries_half_the_heat": 0.57}, "frequency_below_which_heat_is_carried_cm-1": {"50%": 85, "90%": 234}, "percent_of_heat_by_frequency_cm-1": {"0 to 50": 19, "50 to 100": 48, "100 to 150": 16, "150 to 200": 5, "200 to 250": 2, "250 to 300": 1, "300 to 350": 2, "350 to 400": 1, "400 to 450": 2, "over 450": 4}, "percent_of_heat_by_branch": {"1": 23, "2": 23, "3": 27, "4": 4, "5": 4, "6": 1, "7 to 60": 18}, "modes_that_carry_the_most_heat": [{"branch": 3, "at": "q = (1/9, 0, −2/9)", "equivalent_wavevectors": 2, "frequency_cm-1": 62, "speed_km_per_s": 7.2, "lifetime_ps": 7.9, "percent_of_heat": 3.9}, {"branch": 3, "at": "q = (1/9, 0, −1/45)", "equivalent_wavevectors": 2, "frequency_cm-1": 58, "speed_km_per_s": 7.1, "lifetime_ps": 7.7, "percent_of_heat": 3.5}, {"branch": 3, "at": "q = (0, 1/7, 1/5)", "equivalent_wavevectors": 4, "frequency_cm-1": 92, "speed_km_per_s": 6.9, "lifetime_ps": 3.8, "percent_of_heat": 3.1}, {"branch": 3, "at": "q = (1/9, 1/7, −2/9)", "equivalent_wavevectors": 4, "frequency_cm-1": 86, "speed_km_per_s": 6.5, "lifetime_ps": 4.1, "percent_of_heat": 3.0}, {"branch": 3, "at": "q = (0, 1/7, 0)", "equivalent_wavevectors": 2, "frequency_cm-1": 61, "speed_km_per_s": 6.7, "lifetime_ps": 5.8, "percent_of_heat": 2.9}, {"branch": 3, "at": "q = (1/9, 1/7, −1/45)", "equivalent_wavevectors": 4, "frequency_cm-1": 85, "speed_km_per_s": 6.7, "lifetime_ps": 3.3, "percent_of_heat": 2.6}, {"branch": 3, "at": "q = (0, 0, 1/5)", "equivalent_wavevectors": 2, "frequency_cm-1": 64, "speed_km_per_s": 7.0, "lifetime_ps": 4.8, "percent_of_heat": 2.3}, {"branch": 1, "at": "q = (1/9, 1/7, −2/9)", "equivalent_wavevectors": 4, "frequency_cm-1": 46, "speed_km_per_s": 3.7, "lifetime_ps": 8.2, "percent_of_heat": 2.0}], "heat_capacity_weighted_anharmonic_linewidth_percent_of_frequency": 4.7, "cubic_forces_at_classical_thermal_displacements_percent_of_harmonic": 23, "four_phonon_percent_of_heat_carrying_phonons_scattering": 13, "tunnelling_percent_of_conductivity": 24}, "ground_state": {"method": "r²SCAN", "program": "dft", "energy_above_hull_meV_per_atom": 0, "magnetic_order": "ferromagnetic"}, "notes_on_the_results": {"notes": ["The conductivity would be 12% higher without four-phonon scattering, and unchanged in the relaxation-time approximation.", "Our own correction for the longest sound waves, which phono3py's mesh samples poorly, gives 13% of the conductivity.", "The grains' walls are taken to scatter every phonon. The conductivity in grains includes 0.67 W/(m K) of tunnelling, which was calculated again with the walls' scattering added to the modes' widths. The values by axis within one grain include tunnelling.", "Tunnelling isn't calculated again for the mean values without four-phonon scattering and with one isotope of each element, but is held at 0.67 W/(m K).", "By the fitted force constants, the lowest optical mode at Γ is 109 cm⁻¹, with 41% of its kinetic energy on Ru, 30% on Ca and 26% on O (14% on O2); and the lowest mode of the waves that double the cell, at q = (0, 0, 1/2), is 82 cm⁻¹, moving the atoms mostly along a, with 36% of its kinetic energy on Ru, 30% on O (12% on O2 and 11% on O3) and 27% on Ca. A mode can be low because its atoms are heavy, so these shares needn't show which atom is held most loosely.", "At 600 K its phonons are strongly damped. Heat then also shifts their frequencies, which is left out, and can change the value by a third or more.", "A separate calculation of its harmonic spectrum, by frozen waves, found no imaginary mode at its own wavevectors.", "The remaining notes are on the crystal's structure and ground state.", "The ground state leaves out spin–orbit coupling, which is strong on Ru, and can change or remove the moments, and with them the order and any gap."]}, "run_times": {"this_property": ["Drawing of randomly displaced supercells: 2 s on 4 vCPUs (AMD EPYC).", "r²SCAN single point, 74 runs (spin-polarised): from 42 s (60 atoms, 30 k-points) to 3.9 min (100 atoms, 48 k-points) on 16 vCPUs, summing to 2.0 h.", "phono3py and FourPhonon, phonon Boltzmann transport with three-phonon scattering and randomly sampled four-phonon processes, after a fit of force constants to given forces (20 atoms, 315 three-phonon q-points): 7.3 min on 16 vCPUs (AMD EPYC).", "Together these used 35 vCPU-hours."]}}